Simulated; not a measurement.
{"formula": "YPd4Pt", "space_group": "C2/m", "property": "orbital make-up of the electronic states", "method": {"name": "r²SCAN, with Löwdin's projections of the states", "program": "our DFT code", "known_error": "In our tests on 61 crystals, our DFT code and VASP agreed within 0.05 eV on a centre and 1 point on a share nine times in ten, but another choice of orbitals often changes a share by 10 to 60% of itself, and typically moves a centre by 0.1 eV, or by 0.3 for an early metal's d and 0.7 for a metal's p."}, "notes": ["Our DFT code projects the states on free atoms' orbitals, made orthogonal by Löwdin's method, and our own script averages over energy, so counts and shares are approximate.", "A shell's centre is the mean energy of the middle 80% of its filled states, over all its element's atoms, and its marks are the means around their 10% and 90% points. Its count includes its share of the bonds, so a formally empty shell has one too.", "Energies are from the Fermi level, and states are counted down to −12 eV, or −17 for Y 4d. A shell may have gaps between its marks, so its centre is a mean and needn't be a level. Weight in a distant band can pull a mark far out, and the centre too.", "Densities of states are of both spins, and are converged to about 5%, except beside narrow peaks and in dips. Those at the Fermi level are averaged over about 0.1 eV, so beside a steep edge they take in its tail.", "The rest of the states lies in shells that aren't named, such as most elements' outer s, or in no orbital, as between the atoms. Most metals' empty p shells aren't projected on, so their neighbours' counts and shares take in part of that weight.", "The d shell of Y is wide enough to take in part of the neighbours' states, so its weight in the filled states and at the Fermi level can be too high.", "These states are calculated without spin–orbit coupling, which would split Pt 5d."], "structure": {"cell": {"a": 4.931, "b": 8.674, "c": 4.874, "beta": 108.37}, "sites": [["Y", "2a", 0, 0, 0], ["Pd", "4g", 0, 0.3363, 0], ["Pd", "4h", 0, 0.1752, 0.5], ["Pt", "2d", 0, 0.5, 0.5]], "relaxed_in": "r²SCAN", "starting_structure": "a calculated one from the Alexandria database"}, "values": {"filled_shells": {"Y 4d": {"electrons_per_atom": 1.9, "centre_eV": -3.13, "lower_mark_eV": -4.8, "upper_mark_eV": -1.0}, "Pd 4d": {"electrons_per_atom": 9.3, "centre_eV": -2.57, "lower_mark_eV": -4.4, "upper_mark_eV": -0.8}, "Pt 5d": {"electrons_per_atom": 9.0, "centre_eV": -2.85, "lower_mark_eV": -4.6, "upper_mark_eV": -0.7}}, "states_at_the_fermi_level_per_eV_per_atom": 0.41, "mean_states_per_eV_per_atom_in_ranges_from_the_fermi_level": {"−1.5 to 0 eV": 1.37, "−0.3 to 0 eV": 0.62, "0 to 0.3 eV": 0.34, "0 to 1.5 eV": 0.38}, "shares_at_the_fermi_level_percent": {"Pd 4d": 52, "Pt 5d": 23, "Y 4d": 5, "the rest": 20}, "states_at_the_fermi_level_per_eV_per_atom_of_its_element": {"Y 4d": 0.13, "Pd 4d": 0.32, "Pt 5d": 0.56}}, "ground_state": {"method": "r²SCAN", "program": "our DFT code", "energy_above_hull_meV_per_atom": 30, "magnetic_order": "none"}, "notes_on_the_results": {"notes": ["Within 1.5 eV of the Fermi level the density of states, per eV and atom and averaged over about 0.1 eV, is highest (1.99) at −1.45 eV. Within 1.5 eV of the Fermi level it is lowest (0.32) at +0.25 eV."]}, "run_times": {"this_property": ["Our DFT code, r²SCAN single point with density of states (6 atoms, 648 k-points, 3,584-point k-mesh for the density of states): 30 s on 16 vCPUs (AMD EPYC)."]}}